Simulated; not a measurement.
{"material": "amorphous Si₈₃La₁₇ oxide", "nominal_atomic_percent": {"La": 5.83, "O": 65.69, "Si": 28.47}, "how_its_cells_were_made": "The learned potential PET-MAD-S 1.6 cooled 6 melts of about 102 atoms (starting temperature 3900 to 4300 K) at 85 to 96 K/ps, with its pressure corrected to DFT's, to 45% of their starting temperature, and then to 300 K in a few ps. VASP, in r²SCAN+rVV10 without spin, then relaxed each glass's atoms and volume at 0 K. Springs kept the hot anions from pairing. So fast a quench leaves more disorder than a real glass has, and the composition may really crystallise or unmix.", "cell": "Number 6 of 6. One cell's values scatter about the glass's.", "atoms_in_the_cell": {"La": 6, "O": 67, "Si": 29}, "structure": {"method": "A learned potential's quench, last relaxed in r²SCAN+rVV10 by our DFT code.", "cubic_cell_side_angstrom": 11.248, "positions_angstrom": {"La": [[5.36, 9.03, 2.91], [1.39, 6.19, 8.51], [9.61, 9.1, 2.33], [1.13, 2.31, 10.95], [10.5, 8.18, 6.01], [6.62, 8.45, 6.57]], "O": [[10.18, 4.37, 11.13], [2.17, 3.87, 9.41], [8.7, 9.9, 6.6], [10.77, 5.9, 7.21], [9.34, 1.36, 6.57], [1.66, 11.24, 9.46], [8.47, 0.36, 8.73], [0.66, 1.56, 4.12], [4.48, 2.53, 2.01], [2.8, 9.65, 2.86], [4.6, 4.04, 4.15], [10.05, 10.69, 3.99], [3.23, 6.99, 10.74], [3.77, 2.28, 10.77], [3.56, 0.39, 5.32], [2.31, 7.2, 2.14], [3.3, 5.6, 5.88], [6.32, 1.58, 9.33], [7.91, 5.24, 4.36], [8.45, 2.95, 9.75], [1.44, 1.23, 6.61], [6.35, 8.16, 8.72], [0.16, 7.79, 9.34], [7.6, 6.66, 2.18], [5.58, 1.55, 4.19], [0.68, 10.9, 2.25], [5.75, 10.26, 4.93], [0.25, 2.94, 1.61], [5.32, 6.01, 1.03], [4.39, 7.83, 6.79], [4.51, 4.75, 10.16], [3.19, 7.85, 4.46], [7.59, 4.94, 0.07], [7.31, 10.12, 1.84], [6.82, 3.4, 2.85], [4.38, 2.84, 8.25], [2.49, 10.14, 7.24], [2.19, 5.02, 3.55], [10.77, 10.72, 7.85], [6.34, 7.43, 4.3], [5.45, 0.42, 0.78], [6.83, 10.01, 10.47], [8.92, 5.45, 9.07], [7.93, 0.9, 0.07], [3.36, 9.16, 9.51], [0.5, 8.24, 3.76], [0.31, 5.53, 1.79], [5.71, 1.01, 6.77], [8.47, 6.82, 6.76], [4.16, 0.26, 8.74], [7.14, 7.54, 11.15], [10.81, 1.37, 9.78], [11.05, 3.24, 5.93], [8.87, 8.57, 9.49], [2.84, 4.94, 0.99], [2.4, 3.22, 5.35], [2.86, 0.59, 1.17], [2.0, 9.39, 0.41], [8.81, 4.06, 6.9], [10.14, 7.93, 0.51], [10.73, 10.1, 10.46], [1.22, 10.45, 4.96], [4.55, 8.91, 0.76], [8.96, 7.72, 4.14], [8.79, 2.81, 4.55], [1.68, 7.49, 6.61], [9.27, 4.23, 2.37]], "Si": [[3.15, 4.49, 4.74], [3.35, 8.62, 11.04], [7.89, 1.44, 9.77], [5.18, 0.46, 5.32], [10.3, 8.5, 10.28], [8.21, 3.89, 3.53], [1.06, 2.35, 5.49], [4.01, 5.7, 0.13], [9.25, 11.19, 7.37], [2.04, 8.23, 3.39], [11.24, 11.15, 9.35], [9.2, 5.56, 7.46], [9.47, 2.86, 6.03], [0.27, 0.0, 3.85], [5.18, 1.41, 8.24], [10.6, 4.24, 1.48], [7.29, 8.56, 9.91], [5.37, 2.88, 3.33], [8.76, 4.43, 10.3], [2.2, 11.16, 6.04], [3.72, 3.46, 9.58], [2.11, 10.45, 1.62], [3.17, 7.26, 6.0], [2.93, 10.49, 8.75], [6.93, 6.24, 0.76], [4.24, 1.45, 0.85], [7.71, 6.74, 3.82], [6.91, 10.95, 0.52], [1.88, 5.65, 2.12]]}}, "density": {"method": "The volume that VASP's r²SCAN+rVV10 gave after the learned potential's quench.", "known_error": "It was 4% from the measured density (root mean square) in 45 oxide glasses and dense films.", "g_per_cm3": 3.17}, "thermal_conductivity": {"method": "Calculated by the harmonic theory of Allen and Feldman, in r²SCAN+rVV10 without spin, by our plane-wave PAW DFT code. That relaxed the cell's atoms again at its volume, to 0.003 eV/Å, and found its force constants by perturbation theory, at 500 eV and Γ. They were interpolated to 4×4×4 wavevectors, with the long-ranged forces of the Born charges. A mode's diffusivity sums its couplings to the others by the heat flux, and we gave that sum's delta function a Gaussian's standard deviation of 1.4 meV, which is four spacings of the lower half of the modes. The modes have Bose–Einstein statistics, and the structure is frozen at every temperature. Anharmonicity, the long free paths of sound waves, any electrons' heat and a film's interfaces are left out.", "known_error": "It usually reads low, and it failed its check on films. For about 55 bulk oxide glasses at room temperature, it gave a median 0.8 of the measured value, and 0.65 to 1.1 for eight in ten. About a quarter of those were measured as diffusivities, which we multiplied by our own heat capacities. For 19 oxide and nitride films the median was 0.8 too, but that range was 0.5 to 1.6, and it predicted the changes between one laboratory's films no better than assuming none. In–Zn and In–Ga–Zn oxides read 0.45 to 0.75, and no oxide of Hf or Zr could be checked. Other temperatures are nearly unchecked, and the cold values can be much lower still, as Si₃N₄'s was at 100 K.", "at_300_k_w_per_m_k": 0.823, "along_x_y_and_z_at_300_k_w_per_m_k": [0.843, 0.808, 0.817], "by_temperature_w_per_m_k": {"100 K": 0.428, "150 K": 0.579, "200 K": 0.686, "250 K": 0.764, "300 K": 0.823, "400 K": 0.904, "500 K": 0.955, "600 K": 0.989}}, "dielectric_response": {"method": "Perturbation theory in r²SCAN+rVV10 by our DFT code, on a shifted 2×2×2 mesh, with the ions' part from the harmonic modes at Γ. One soft mode can dominate that part in a cell.", "known_error": "These weren't themselves checked against measurements. In 356 oxide cells both constants were a median 2% above those of a method in VASP, whose static constant erred by about 25% against measured oxides. That one was 1.6 to 1.8 times too high for five of nine films with much La or Zr, and only 0.4 to 0.6 of the four highest measured constants, those of Nb₂O₅, SrTa₂O₆, LaLuO₃ and a bismuth borate.", "electronic_dielectric_constant": 2.58, "static_dielectric_constant": 7.61, "mean_born_charges_e": {"La": 3.83, "O": -1.77, "Si": 3.3}}, "run_times": ["r²SCAN+rVV10 relaxation, perturbation theory with a field and Allen–Feldman sums in our DFT code (102 atoms): 461 s on 16 vCPUs (AMD EPYC)."]}